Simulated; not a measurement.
{"formula": "Hg(NH2)Cl", "space_group": "Pmma", "property": "electric field gradients and quadrupole couplings", "method": {"name": "r²SCAN+rVV10", "program": "dft", "known_error": "These runs use's own PAW data, which differ from the ground state's."}, "notes": ["The gradients are for atoms at rest. Vzz is the tensor's principal value of largest size. A coupling is the size of eQVzz/h, for the isotope's tabulated quadrupole moment Q (Stone, IAEA, INDC(NDS)-0833, 2021).", "Spin–orbit coupling is left out, which can move the gradients at and beside Hg. In our tests it moved some heavy elements' by next to nothing, and Bi's in Bi₂Se₃ by over half.", "We haven't compared a gradient at Hg with measurement, so the known error doesn't cover it.", "Our tests had no ²H, and no ¹⁴N in a molecule. Where water or a CH₃, NH₃ or NH₄ group turns, a measured coupling is an average, and can be far smaller.", "The remaining notes are on the crystal's structure and ground state.", "The gap in r²SCAN+rVV10 is typically 20 to 30% too narrow, by our tests."], "caution": "Some of these results are doubtful; see the notes after them.", "structure": {"cell": {"a": 6.742, "b": 4.363, "c": 5.079}, "sites": [["Hg", "2a", 0, 0, 0], ["N", "2e", 0.25, 0, 0.2395], ["H", "4k", 0.25, 0.1875, 0.3613], ["Cl", "2f", 0.25, 0.5, 0.7226]], "relaxed_in": "r²SCAN+rVV10", "starting_structure": "a calculated one from the Materials Project"}, "values": {"sites": {"Hg": {"Vzz_1e21_V_per_m2": -72.4, "asymmetry": 0.02, "Vzz_axis": "towards a neighbouring N", "isotope": "201Hg", "quadrupole_coupling_size_MHz": 678, "highest_NQR_line_MHz": 339}, "N": {"Vzz_1e21_V_per_m2": 0.59, "asymmetry": 0.9, "isotope": "14N", "quadrupole_coupling_size_MHz": 0.293, "highest_NQR_line_MHz": 0.286}, "H": {"Vzz_1e21_V_per_m2": 3.03, "asymmetry": 0.04, "isotope": "2H", "quadrupole_coupling_size_MHz": 0.209, "highest_NQR_line_MHz": 0.159}, "Cl": {"Vzz_1e21_V_per_m2": 1.23, "asymmetry": 0.1, "isotope": "35Cl", "quadrupole_coupling_size_MHz": 2.43, "highest_NQR_line_MHz": 1.22}}}, "ground_state": {"method": "r²SCAN+rVV10", "program": "dft", "energy_above_hull_meV_per_atom": 124, "magnetic_order": "none"}, "notes_on_the_results": {"notes": ["Among the atoms of Hg, Vzz lies along 2 different directions.", "Where the asymmetry is near 1, Vzz's sign and axis say little."]}, "run_times": {"this_property": ["r²SCAN+rVV10 single point with electric field gradients (10 atoms, 240 k-points): 6 s on 4 vCPUs (Intel Xeon)."]}}